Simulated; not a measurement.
{"formula": "LiAm2RuO6", "space_group": "P2_1/c", "property": "magnetic ground state among collinear orders", "method": {"name": "r²SCAN", "program": "dft", "known_error": "On compounds of Ce, Yb and the actinides in our tests, it told rightly whether a magnet has a net moment or is an antiferromagnet in 29 of 41, and gave moments to 30 of 43 that have no magnetic order."}, "notes": ["The moments are spins alone, and a site's is that within a sphere whose radius is about 0.4 of its atom's shortest bond. That holds only a third to three quarters of a 4d or 5d ion's spin.", "A label such as O1 counts that element's sites, in the structure's order.", "The values with spin–orbit coupling rest on a further run, with no atom moved and the spins started along c. All the others leave it out.", "Nearly all the compounds of Am from which the hull is built are copies of like elements' compounds, so a missing competing phase is likelier than usual.", "A partly filled 5f shell has several states in r²SCAN, and a calculation can end in one that is up to 0.1 eV per atom above the lowest, with another gap and another ranking of the magnetic orders. In our tests against measurement, r²SCAN bound trivalent americium too weakly, by about 0.8 eV for each Am atom, and tetravalent by 0.4. So it can make americium divalent where it really isn't.", "The moments on americium are the spins alone, without the orbital moment. In trivalent americium, the usual kind, the orbital moment cancels the spin, so americium may really have no moment.", "r²SCAN puts the filled 5f levels of americium too high and the empty ones too low, so the real gap may be much wider than r²SCAN's, as it was by 1.5 to 2 eV in our tests of three dioxides.", "The magnetic orders were compared without spin–orbit coupling, which is strong on Ru, and can change which is lowest."], "caution": "Some of these results are doubtful; see the notes after them.", "values": {"magnetic_order": "ferrimagnetic", "kind_of_order_is_decided_in_this_method": true, "net_moment_μB_per_formula_unit": 9.0, "magnetisation_T": 0.9, "site_moments_μB": {"Am": 5.23, "Ru": -1.36, "O1": -0.15, "O2": -0.16, "O3": -0.13}, "with_spin_orbit": {"sizes_of_spin_moments_μB": {"Am": 5.01, "Ru": 1.3, "O": 0.14}, "net_spin_moment_μB_per_formula_unit": 8.67}, "without_it_on_the_same_k_points": {"sizes_of_spin_moments_μB": {"Am": 5.23, "Ru": 1.36, "O": 0.15}, "net_spin_moment_μB_per_formula_unit": 9.0}, "list_of_orders": [{"order": "the ground state's order (spins opposed in all of the Am–Ru pairs at 3.11 Å, all at 3.28 Å, all at 3.33 Å, none of the Am–Am pairs at 5.04 Å and none at 5.08 Å)", "energy_meV_per_magnetic_atom": 0}, {"order": "spins opposed in all of the Am–Ru pairs at 3.11 Å, none at 3.28 Å, all at 3.33 Å, none of the Am–Am pairs at 5.04 Å and all at 5.08 Å", "energy_meV_per_magnetic_atom": 33}, {"order": "spins opposed in all of the Am–Ru pairs at 3.11 Å, all at 3.28 Å, none at 3.33 Å, all of the Am–Am pairs at 5.04 Å and none at 5.08 Å", "energy_meV_per_magnetic_atom": 48}, {"order": "spins opposed in half of the Am–Ru pairs at 3.11 Å, half at 3.28 Å, half at 3.33 Å, all of the Am–Am pairs at 5.04 Å and all at 5.08 Å", "energy_meV_per_magnetic_atom": 77}]}, "structure": {"cell": {"a": 5.37, "b": 5.781, "c": 9.214, "beta": 125.02}, "sites": [["Li", "2a", 0, 0, 0], ["Am", "4e", 0.2397, 0.0734, 0.7494], ["Ru", "2d", 0.5, 0, 0.5], ["O", "4e", 0.1455, 0.1732, 0.4544], ["O", "4e", 0.2804, 0.7044, 0.4496], ["O", "4e", 0.3489, 0.0334, 0.2496]], "relaxed_in": "r²SCAN", "starting_structure": "a guess, made by putting other elements into another crystal's structure, with its cell estimated from like compounds, by learned potentials and a fit to DFT's volumes"}, "ground_state": {"method": "r²SCAN", "program": "dft", "energy_above_hull_meV_per_atom": 25}, "notes_on_the_results": {"notes": ["By their coarse meshes of k-points, the list's energies can be several meV off.", "Spins are opposed in all of the Am–Ru pairs at 3.11 Å and in all at 3.28 Å. The pairs that O bridges at over 140° are Am–O–Am at 5.04 Å (152°) and 5.08 Å (153°), all parallel.", "This is the lowest state found from 19 collinear starts. The list's distances and energies, per Am or Ru atom, are from rougher runs with fewer k-points, on the structure relaxed from parallel spins. Some spins of a parallel start turned over by themselves, so there is no relaxed parallel state to compare with. The list leaves out further states, from +51 up."]}}